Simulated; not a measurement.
{"step": "CHCHCHC* → CHCHC* + CH*", "face": "HfSi(210)", "about": "Part of a network of reactions for the thermal atomic layer deposition of HfSi on itself. The slab was cut from the crystal at rev-vdW-DF2's lattice (a = 6.878, b = 3.778, c = 5.234 Å), and is 6.0 Å thick, with its lowest 42% of atoms held and Si outermost. In rev-vdW-DF2 it had the lowest surface energy of 39 endings of 9 low-index faces that aren't polar, each in its smallest cell, at chemical potentials midway between those of the film's equilibria with its two neighbouring solids. In rev-vdW-DF2's tests of this slab with Cl, CO and an adatom, a finer k-mesh than the energies' moved an energy of adsorption by up to 0.004 eV (0.2%), a wider cell (where the site was the same) by 0.009 eV (0.5%), and more held layers by 0.07 eV (4.1%), where the percentages are of those energies' mean size.", "method": "Plane-wave PAW DFT in our DFT code. rev-vdW-DF2 made the structures and vibrations, from starts that learned potentials proposed, and r²SCAN+rVV10, optB88-vdW and RPBE are single points on those structures. optB88-vdW is close kin to rev-vdW-DF2, so their agreement shows little, and RPBE has no dispersion, so it binds large fragments too weakly. A star marks what is adsorbed. Each fragment is alone in its cell on a clean face, where a film that grows is crowded and rough. Energies are electronic, with no zero-point energy unless they say so. The slab is Hf24Si24, with its lowest 20 atoms held, in a cell of 1.07 nm² by 22.5 Å, with a dipole correction. Its k-mesh is 2×2 shifted for structures and 3×3 for energies, which are extrapolated from a Gaussian smearing of 0.2 eV. Each energy had a search for lower electronic states. rev-vdW-DF2's also tested for a magnet, and the other methods have spin only where it found one. Wavenumbers are with the slab held still, so by the reduced mass the stretch of a bond to one of its atoms is too low, by up to about half where that atom is much the lighter. Reactants and products are each at their lowest found, and apart, from runs that aren't among those timed here. Atoms count as bonded within 1.22 times the sum of their covalent radii plus 0.1 Å, and hollows of different stacking aren't told apart.", "search": "The learned potential PET-MAD began 18 scans and 40 guesses with the bonds half made, and refined the lowest, which it also tried at 24 other places. Another learned potential climbed from 32 copies of the lowest tops. DFT tried 2 of the lowest paths, and a lower one may exist. Moves between sites and conformers are taken to be faster than the step. One calculator jumped between all these structures, which is the likely cause of any warning on its trajectory's energy.", "known_errors": ["Against 15 barriers of small molecules on Ru, Rh, Ir and NiAl, derived from measurements (three are those of functionals that match molecular beams, one of them RPBE), the mean absolute error was 0.41 eV (46% of the mean size) in rev-vdW-DF2, 0.50 (55%) in r²SCAN+rVV10, 0.35 (39%) in optB88-vdW and 0.16 (18%) in RPBE. On average rev-vdW-DF2 put the 7 from the gas 0.56 eV (77%) too low, the 5 splittings on the surface 0.29 eV (31%) too low and the 3 recombinations 0.28 eV (22%) too high. In rev-vdW-DF2, 29 differences between them of over 0.2 eV (0.87 on average) were 58% off, and 86% had the right sign. So rev-vdW-DF2 missed our pass mark (0.2 eV and 25%, with differences under 50% off and 85% right in sign). RPBE met it. Trends between faces are barely tested. No measured case had a halogen, a precursor or a large ligand, or was on Mo or a silicide.", "A random 162 steps were searched again on PET-MAD alone, about three times as hard and from another seed. In rev-vdW-DF2 its top was over 0.1 eV lower (about 14% of a typical barrier) in 24, and that much higher in 11. Only 10 of the lower ones were converged saddles that lead to the products, and those were at most 0.5 eV lower.", "As a test of the program alone, VASP made r²SCAN+rVV10 single points on the same structures for 1099 steps of smaller fragments without spin. Its barriers differed from our DFT code's by a mean 0.004 eV (0.6% of their mean size), and by at most 0.03."], "outcome": "The top is a saddle that was converged on DFT's forces, with a negative curvature along its mode. DFT relaxations from its two sides gave the structures before and after it. Those could stop at 0.05 eV/Å, so either may be a shelf and no true minimum.", "top_above_the_reactants_eV": {"rev-vdW-DF2": 1.31, "r²SCAN+rVV10": 1.42, "optB88-vdW": 1.28, "RPBE": 1.44, "range": "0.16 eV, 12% of their mean size (0.14 eV without RPBE)"}, "reaction_energy_eV": {"rev-vdW-DF2": 0.25, "r²SCAN+rVV10": 0.22, "optB88-vdW": 0.21, "RPBE": 0.33, "range": "0.12 eV, 48% of their mean size (0.04 eV without RPBE)", "signs": "agree"}, "rates": {"about": "By transition-state theory, at kT/h over the highest in free energy of the top and the two sides, with no tunnelling, diffusion or count of equivalent paths. Where two fragments meet, a constant is per site, and is to be multiplied by both coverages. The adsorbate's atoms vibrate harmonically on a rigid slab, with imaginary modes and those under 50 cm⁻¹ raised to that, which understates the entropy of what is loosely bound.", "°C": [200, 300, 400], "forward": {"rev-vdW-DF2_zero_point_change_to_the_top_eV": -0.09, "rev-vdW-DF2_prefactor_over_the_top_at_300_°C_per_s": "6.0e+12", "log10_rate_constant_per_s": {"rev-vdW-DF2": [-0.2, 2.1, 3.7], "r²SCAN+rVV10": [-1.5, 1.1, 2.9], "optB88-vdW": [0.1, 2.4, 4.0], "RPBE": [-1.6, 0.9, 2.8], "range": [1.7, 1.5, 1.2], "range_without_RPBE": [1.6, 1.3, 1.1]}}, "backward": {"rev-vdW-DF2_zero_point_change_to_the_top_eV": 0.01, "rev-vdW-DF2_prefactor_over_the_top_at_300_°C_per_s": "6.7e+12", "log10_rate_constant_per_s": {"rev-vdW-DF2": [1.4, 3.4, 4.8], "r²SCAN+rVV10": [-0.2, 2.1, 3.7], "optB88-vdW": [1.3, 3.3, 4.7], "RPBE": [0.9, 3.0, 4.5], "range": [1.6, 1.3, 1.1], "range_without_RPBE": [1.6, 1.3, 1.1]}}}, "in_rev-vdW-DF2": {"apart": {"CHCHCHC*": "C to 2 Hf and 1 Si (×2); C to 1 Hf (×2); H to 1 Hf", "CH*": "C to 2 Hf and 1 Si", "CHCHC*": "C to 2 Hf and 1 Si (×2); C to 1 Hf"}, "along_the_path": {"before": {"eV_against_the_top_on_the_structures_mesh": -0.73, "parting_C4–C6_Å": 1.44, "bonded": "C to 2 Hf and 1 Si; C to 1 Hf (×2); C to 1 Hf and 1 Si"}, "top": {"eV_against_the_top_on_the_structures_mesh": 0.0, "parting_C4–C6_Å": 2.1, "bonded": "C to 2 Hf and 1 Si (×2); C to 1 Hf; C to 2 Hf"}, "after": {"eV_against_the_top_on_the_structures_mesh": -0.31, "parting_C4–C6_Å": 2.81, "bonded": "C to 2 Hf and 1 Si (×2); C to 1 Hf; C to 2 Hf"}}, "at_the_top": {"bonds_to_the_slab_Å": {"C1–Si(s)": [1.92], "C1–Hf(s)": [2.17, 2.41], "C2–Hf(s)": [2.45], "C4–Hf(s)": [2.35, 2.55], "C6–Si(s)": [1.84], "C6–Hf(s)": [2.29, 2.41]}, "own_bonds_Å": {"C1–C2": 1.44, "C2–H3": 1.1, "C2–C4": 1.42, "C4–H5": 1.1, "C6–H7": 1.1}, "bader_charge_e": -3.23, "bader_charges_e": {"C1": -1.36, "C2": -0.15, "H3": 0.03, "C4": -0.44, "H5": 0.03, "C6": -1.38, "H7": 0.05}, "work_function_eV": {"clean": 4.4, "with_it": 4.16}, "d_band_centre_of_the_bonded_atoms_when_clean_eV": 1.42, "largest_move_of_a_slab_atom_Å": 0.43, "wavenumbers_cm-1": "371i 238 252 344 370 408 442 480 587 674 677 796 820 949 1047 1151 1185 1302 2982 3003 3010", "structure_Å": "C1 0.00 0.00 0.47; C2 -0.99 0.19 1.50; H3 -0.68 0.45 2.52; C4 -2.37 0.00 1.21; H5 -3.06 0.23 2.03; C6 -2.98 -1.98 0.89; H7 -3.19 -2.11 1.96; Si(s) -0.85 -0.66 -1.12; Hf(s) 1.64 0.65 -0.78; Hf(s) -1.39 1.81 -0.29; Hf(s) -3.54 -0.51 -0.77; Hf(s) -4.10 -3.69 -0.38; Si(s) -1.55 -2.82 0.09"}}, "run_times": ["a search for a fragment's poses with the learned potential PET-MAD (55 atoms): 294 s on 16 vCPUs (AMD EPYC).", "a search for a step's saddles with the learned potential PET-MAD (55 atoms): 501 s on 16 vCPUs (Intel Xeon).", "rev-vdW-DF2 search for a saddle and its ends in our DFT code, with the learned potential PET-MAD choosing the steps, 2 runs (55 atoms): 291 to 623 s each on 16 vCPUs (AMD EPYC).", "rev-vdW-DF2 relaxation of a slab in our DFT code (48 atoms): 69 s on 16 vCPUs (Intel Xeon).", "rev-vdW-DF2 single point on a slab in our DFT code, with a search for lower electronic states, 3 runs (48 to 55 atoms): 25 to 1,082 s each on 16 vCPUs (Intel Xeon).", "r²SCAN+rVV10 single point on a slab in our DFT code, with a search for lower electronic states, 2 runs (48 to 55 atoms): 90 to 312 s each on 16 vCPUs (AMD EPYC, Intel Xeon).", "optB88-vdW single point on a slab in our DFT code, with a search for lower electronic states, 2 runs (48 to 55 atoms): 44 to 50 s each on 16 vCPUs (AMD EPYC).", "RPBE single point on a slab in our DFT code, with a search for lower electronic states, 2 runs (48 to 55 atoms): 24 to 51 s each on 16 vCPUs (AMD EPYC).", "searches for saddles and their ends with a learned potential, and not DFT (55 atoms): 16 s on one shared H100.", "rev-vdW-DF2 force constants of an adsorbate by finite differences in our DFT code, 2 runs (55 atoms): 209 to 304 s each on 16 vCPUs (AMD EPYC)."]}